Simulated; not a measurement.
{"formula": "CsKSiO3", "space_group": "P-1", "property": "electric field gradients and quadrupole couplings", "method": {"name": "r²SCAN", "program": "dft", "known_error": "In our tests on 74 crystals, 83 quadrupole couplings of various elements lay typically 10% from the measured ones, and within 25% four times in five, though small ones can be far off."}, "notes": ["The gradients are for atoms at rest. Vzz is the tensor's principal value of largest size. A coupling is the size of eQVzz/h, for the isotope's tabulated quadrupole moment Q (Stone, IAEA, INDC(NDS)-0833, 2021). A site's number counts its element's sites in the structure's order.", "The remaining notes are on the crystal's structure and ground state.", "The gap in r²SCAN is typically 20 to 30% too narrow, by our tests."], "caution": "Some of these results are doubtful; see the notes after them.", "values": {"sites": {"Cs": {"Vzz_1e21_V_per_m2": 4.79, "asymmetry": 0.52, "isotope": "133Cs", "quadrupole_coupling_size_MHz": 0.397, "highest_NQR_line_MHz": 0.083}, "K": {"Vzz_1e21_V_per_m2": -1.89, "asymmetry": 0.41, "Vzz_axis": "towards a neighbouring O", "isotope": "39K", "quadrupole_coupling_size_MHz": 2.76, "highest_NQR_line_MHz": 1.42}, "Si": {"Vzz_1e21_V_per_m2": 5.42, "asymmetry": 0.82}, "O1": {"Vzz_1e21_V_per_m2": 3.85, "asymmetry": 0.79, "isotope": "17O", "quadrupole_coupling_size_MHz": 2.38, "highest_NQR_line_MHz": 0.653}, "O2": {"Vzz_1e21_V_per_m2": 5.43, "asymmetry": 0.96, "isotope": "17O", "quadrupole_coupling_size_MHz": 3.36, "highest_NQR_line_MHz": 0.895}, "O3": {"Vzz_1e21_V_per_m2": 4.16, "asymmetry": 0.45, "isotope": "17O", "quadrupole_coupling_size_MHz": 2.58, "highest_NQR_line_MHz": 0.745}}}, "structure": {"cell": {"a": 6.174, "b": 6.412, "c": 6.847, "alpha": 78.12, "beta": 69.4, "gamma": 62.77}, "sites": [["Cs", "2i", 0.2017, 0.4059, 0.2069], ["K", "2i", 0.4489, 0.7827, 0.3474], ["Si", "2i", 0.1285, 0.9387, 0.8202], ["O", "2i", 0.1678, 0.1236, 0.6326], ["O", "2i", 0.186, 0.9776, 0.0355], ["O", "2i", 0.2686, 0.6698, 0.7629]], "relaxed_in": "r²SCAN", "starting_structure": "a calculated one from the Open Quantum Materials Database"}, "ground_state": {"method": "r²SCAN", "program": "dft", "energy_above_hull_meV_per_atom": 28, "magnetic_order": "none"}, "notes_on_the_results": {"notes": ["Where the asymmetry is near 1, Vzz's sign and axis say little."]}, "run_times": {"this_property": ["r²SCAN single point with electric field gradients (12 atoms, 180 k-points): 9 s on 16 vCPUs (Intel Xeon)."]}}